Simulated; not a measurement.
{"formula": "Ba2LaSbO6", "space_group": "Fm-3m", "property": "band gap", "method": {"name": "HSE06, without phonons or spin–orbit coupling, but for the values that name the coupling", "program": "dft", "known_error": "In our tests on crystals other than halides to which it gave 4 to 6 eV, HSE06 missed 14 measured band gaps by 0.4 eV on average, nearly always too narrow, and 28 edges of absorption by as much, either way."}, "notes": ["The change that spin–orbit coupling makes to the gap is from HSE06 made self-consistent with it."], "caution": "The crystal's structure or ground state is in some doubt; see the notes after the results.", "structure": {"cell": {"a": 8.667}, "sites": [["Ba", "8c", 0.25, 0.25, 0.25], ["La", "4a", 0, 0, 0], ["Sb", "4b", 0.5, 0.5, 0.5], ["O", "24e", 0.2705, 0, 0]], "relaxed_in": "r²SCAN", "starting_structure": "a calculated one from the Open Quantum Materials Database"}, "values": {"band_gap_eV": 5.83, "gap_type": "direct", "valence_top_at": "Γ", "conduction_bottom_at": "Γ", "least_direct_gap_eV": 5.83, "band_gap_with_spin_orbit_eV": 5.82, "least_direct_gap_with_spin_orbit_eV": 5.82}, "ground_state": {"method": "r²SCAN", "program": "dft", "energy_above_hull_meV_per_atom": 9, "band_gap_eV": 4.94, "band_gap_with_spin_orbit_eV": 4.94, "magnetic_order": "none"}, "notes_on_the_results": {"notes": ["The remaining notes are on the crystal's structure and ground state.", "The crystal lies 9 meV per atom above another structure of this formula, one from the Materials Project in space group R-3."]}, "run_times": {"this_property": ["HSE06 single point with band energies (10 atoms, 3×3×3 k-mesh, bands at 4 k-points): 7 s on 16 vCPUs (AMD EPYC).", "HSE06 single point (10 atoms, 3×3×3 k-mesh): 6 s on 16 vCPUs (AMD EPYC).", "HSE06+SOC single point (10 atoms, 3×3×3 k-mesh): 23 s on 16 vCPUs (AMD EPYC).", "Together these used 9.6 vCPU-minutes."]}}